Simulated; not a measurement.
{"formula": "Fe4Ga", "space_group": "I4/m", "property": "surface energy and work function", "of": {"face": "(1 1 0)", "terminations": ["Ga, with Fe at 0.79 Å beneath it as cut", "Fe, with Fe at 0.78 Å, Fe at 1.59 Å and Fe at 2.37 Å beneath it as cut"]}, "method": {"name": "r²SCAN on a slab", "program": "dft", "known_error": "In our r²SCAN tests on four faces of Fe and Ni, work functions were 0.25 to 1.0 eV too low, and Fe's mean surface energy matched measurement; other magnets' are untested."}, "notes": ["The slab was started in the crystal's magnetic order, and no other was tried at the face.", "The surface stress is rough: in our test on one face of a metal, it went from 0.8 to 1.9 N/m with the mesh and the thickness.", "The moments are sizes, for each element's outermost atoms, however deep those lie. Each is within a sphere whose radius is about 0.4 of its atom's shortest bond, so a change in that bond at the face changes the value by that alone.", "The cut breaks 38.8 Fe–Ga (2.50 to 2.63 Å) and 25.9 Fe–Fe (2.48 to 2.64 Å) bonds per nm², for the two new faces together.", "The slab's two sides differ, so its energy and stress are their means, and any pair of numbers is in the order of the terminations.", "The slab is bare and stoichiometric. A learned potential (PET-OMat) chose its cut and starting positions, from which r²SCAN relaxed it, with its middle held. A reconstruction may have been missed, and no other thickness was tried.", "The remaining notes are on the crystal's structure and ground state.", "r²SCAN puts the magnetic metals Cr, Fe and Co too low in energy beside many of their compounds, so one that has been made can seem unstable, most of all where that element is among its competing phases.", "r²SCAN can give a metal moments that are too large, or that the real one lacks, and can choose the wrong order."], "caution": "The crystal's structure or ground state is in some doubt; see the notes after the results.", "structure": {"cell": {"a": 5.58, "c": 3.917}, "sites": [["Fe", "8h", 0.2018, 0.4008, 0], ["Ga", "2a", 0, 0, 0]], "relaxed_in": "r²SCAN", "starting_structure": "a calculated one from the Alexandria database", "slab": {"atoms": 15, "thickness_A": 11.8, "surface_cell": {"a": 3.92, "b": 4.4, "gamma": 63.6}}}, "values": {"mean_surface_energy_J_per_m2": 2.16, "work_function_eV": [4.56, 3.92], "mean_tensile_surface_stress_averaged_over_directions_N_per_m": 3.3, "outer_atoms_move_out_from_slab_middle_A": [{"Ga": -0.01}, {"Fe": -0.16}], "moment_within_spheres_of_topmost_atoms_μB": [{"Fe": 2.87}, {"Fe": 3.06}], "their_moment_within_spheres_in_the_crystal_μB": [{"Fe": 2.74}, {"Fe": 2.74}]}, "ground_state": {"method": "r²SCAN", "program": "dft", "energy_above_hull_meV_per_atom": 69, "magnetic_order": "ferromagnetic"}, "notes_on_the_results": {"notes": ["Another cut of this face gives 2.12 J/m².", "The remaining notes are on the crystal's structure and ground state.", "Learned potentials relaxed some other structures of this formula and put them higher, and DFT didn't calculate them, so one may still be lower."]}, "run_times": {"this_property": ["The learned potential PET-OMat, first guess at the structure, which DFT may not use (5 atoms): 13 s on 4 vCPUs (AMD EPYC).", "The learned potential PET-OMat, screening and relaxations of candidate slabs, 3 runs (at most 96 atoms): from 37 s (1 face) to 2.9 min (15 faces) on 16 vCPUs (AMD EPYC), summing to 4.3 min.", "r²SCAN relaxation in a fixed cell, 5 runs (spin-polarised, cell with vacuum): from 85 s (15 atoms, 100 k-points, 10 steps) to 4.2 min (40 atoms, 42 k-points, 6 steps) on 16 vCPUs (AMD EPYC), summing to 13 min.", "r²SCAN single point, 10 runs (spin-polarised): from 28 s (5 atoms, 3,549 k-points) to 3.9 min (40 atoms, 80 k-points, cell with vacuum) on 16 vCPUs (AMD EPYC), summing to 15 min.", "Together these used 8.8 vCPU-hours.", "These runs were for 5 cuts of its faces together."]}}